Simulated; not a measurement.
{"formula": "Cd2OS", "space_group": "Cmc2_1", "property": "Seebeck coefficient against doping and temperature", "of": {"carriers": "electrons"}, "method": {"name": "Boltzmann equation at a constant relaxation time, on r²SCAN's bands with spin–orbit coupling", "program": "The DFT code and BoltzTraP2 26.3.1", "known_error": "In our tests on 18 doped crystals with gaps under 1 eV in r²SCAN, it missed 76 measured coefficients by 24 μV/K in the median, and nine in ten by under 100."}, "notes": ["BoltzTraP2 interpolated the bands from 321 k-points that symmetry leaves distinct, and misses further points near the edges by about 1 meV.", "The undoped values hang on the gap, and the coefficient above all on the assumption that electrons and holes have the same relaxation time. At 300 K they hold only for a perfect crystal, since a real one's defects can outnumber so few carriers. At 300 K the coefficient can be tens of μV/K off, since the sums count no state over 18 kT from the Fermi level.", "Each mass is that of one parabolic band with as many electrons and the same conductivity or Seebeck coefficient. Those are of the electrons alone, and count the undoped crystal's own among them.", "The values without an axis are for grains of all orientations side by side.", "While one sign of carrier conducts, the coefficient depends on how the relaxation time changes with energy, and not on its length. The second set of values has scattering in proportion to the density of states, which in doped crystals missed measurements by more, nearly always falling short, and sometimes had the wrong sign.", "The highest power factor is sought among the dopings of 10¹⁷ to 10²¹ per cm³ that give the coefficient the carriers' own sign, and leave the Fermi level within 0.5 eV of the gap.", "Doping only moves the Fermi level in the static crystal's bands, which is crude at 10²¹ per cm³. Phonon drag and polarons are left out, and whether the crystal can be so doped or so heated isn't calculated.", "The remaining notes are on the crystal's structure and ground state.", "The gap of an oxide of Zn, Cd, In or tetravalent Sn in r²SCAN is often half the real one."], "caution": "Some of these results are doubtful; see the notes after them.", "values": {"net_doping_per_cm3": [1e+18, 1e+19, 1e+20, 1e+21], "seebeck_coefficient_microvolt_per_K": {"300 K": [-229, -81, -24, null], "600 K": [-297, -147, -49, null], "900 K": [-169, -183, -72, null]}, "seebeck_coefficient_with_scattering_by_density_of_states_microvolt_per_K": {"300 K": [-176, -44, -6, null], "600 K": [-254, -92, -13, null], "900 K": [-216, -129, -23, null]}, "seebeck_coefficient_by_axis_microvolt_per_K": {"a": {"300 K": [-227, -79, -23, null], "600 K": [-263, -143, -47, null], "900 K": [-12, -161, -70, null]}, "b": {"300 K": [-231, -83, -25, null], "600 K": [-314, -150, -51, null], "900 K": [-259, -195, -75, null]}, "c": {"300 K": [-230, -82, -24, null], "600 K": [-315, -148, -48, null], "900 K": [-279, -193, -72, null]}}, "conductivity_over_relaxation_time_1e18_per_ohm_m_s": {"300 K": [0.21, 1.8, 12, null], "600 K": [0.21, 1.7, 12, null], "900 K": [0.61, 1.7, 12, null]}, "conductivity_over_relaxation_time_by_axis_1e18_per_ohm_m_s": {"a": {"300 K": [0.21, 1.8, 11, null], "600 K": [0.21, 1.7, 11, null], "900 K": [0.72, 1.6, 11, null]}, "b": {"300 K": [0.2, 1.8, 13, null], "600 K": [0.2, 1.7, 13, null], "900 K": [0.56, 1.7, 13, null]}, "c": {"300 K": [0.22, 1.9, 13, null], "600 K": [0.21, 1.8, 13, null], "900 K": [0.56, 1.7, 12, null]}}, "undoped_seebeck_coefficient_microvolt_per_K": {"300 K": -513, "600 K": -228, "900 K": -141}, "undoped_seebeck_coefficient_with_scattering_by_density_of_states_microvolt_per_K": {"300 K": -750, "600 K": -355, "900 K": -230}, "undoped_seebeck_coefficient_by_axis_microvolt_per_K": {"a": {"300 K": -172, "600 K": -4, "900 K": 47}, "b": {"300 K": -728, "600 K": -367, "900 K": -261}, "c": {"300 K": -789, "600 K": -409, "900 K": -291}}, "undoped_conductivity_over_relaxation_time_1e18_per_ohm_m_s": {"300 K": 0.00026, "600 K": 0.071, "900 K": 0.55}, "undoped_conductivity_over_relaxation_time_by_axis_1e18_per_ohm_m_s": {"a": {"300 K": 0.00033, "600 K": 0.089, "900 K": 0.68}, "b": {"300 K": 0.00023, "600 K": 0.062, "900 K": 0.48}, "c": {"300 K": 0.00023, "600 K": 0.062, "900 K": 0.48}}, "undoped_carriers_of_each_sign_per_cm3": {"300 K": 1000000000000000.0, "600 K": 3.2e+17, "900 K": 2.7e+18}, "fermi_level_above_the_conduction_band_bottom_eV": {"300 K": [0.01, 0.12, 0.45, null], "600 K": [-0.05, 0.1, 0.44, null], "900 K": [-0.05, 0.07, 0.43, null]}, "conductivity_mass_in_electron_masses": {"300 K": [0.13, 0.15, 0.23, null], "600 K": [0.15, 0.16, 0.23, null], "900 K": [0.17, 0.18, 0.24, null]}, "seebeck_mass_in_electron_masses": {"300 K": [0.12, 0.13, 0.17, null], "600 K": [0.13, 0.14, 0.18, null], "900 K": [0.14, 0.14, 0.18, null]}, "highest_power_factor_over_relaxation_time_1e10_W_per_m_K2_s": {"300 K": 1.4, "600 K": 3.8, "900 K": 6.9}, "doping_at_that_power_factor_per_cm3": {"300 K": 4e+18, "600 K": 1e+19, "900 K": 3e+19}, "seebeck_coefficient_at_that_power_factor_microvolt_per_K": {"300 K": -133, "600 K": -130, "900 K": -120}, "gap_of_these_bands_eV": 0.47}, "structure": {"cell": {"a": 3.66, "b": 13.643, "c": 6.087}, "sites": [["Cd", "4a", 0, 0.0644, 0], ["Cd", "4a", 0, 0.3306, 0.0594], ["O", "4a", 0, 0.0795, 0.6419], ["S", "4a", 0, 0.3188, 0.6351]], "relaxed_in": "r²SCAN", "starting_structure": "a calculated one from the Open Quantum Materials Database"}, "ground_state": {"method": "r²SCAN", "program": "dft", "energy_above_hull_meV_per_atom": 94, "magnetic_order": "none"}, "notes_on_the_results": {"notes": ["The undoped crystal's own electrons and holes change the coefficient by 10 μV/K or more up to 10¹⁸ per cm³ at 600 K and up to 10¹⁹ at 900 K, and the second set's often at heavier doping and lower temperature too. Those values hang on the gap, and on giving electrons and holes the same relaxation time. r²SCAN usually makes a gap too narrow. HSE06 gives these bands a gap of 1.06 eV.", "The bands have a gap of 0.47 eV, against a gap of 0.48 eV without spin–orbit coupling.", "Within 0.3 eV of their bottom, the conduction bands have minima at Γ (one valley).", "A null Seebeck coefficient at one doping is where the Fermi level would lie over 0.5 eV beyond the gap, which wasn't calculated.", "The remaining notes are on the crystal's structure and ground state.", "Another structure of this formula, one from Alexandria in space group I-42d, lies 22 meV per atom below the crystal."]}, "run_times": {"this_property": ["r²SCAN+SOC single point with band energies, 4 runs (8 atoms, 144 k-points): from 10 s (bands at 25 k-points) to 43 s (bands at 187 k-points) on 16 vCPUs, summing to 95 s.", "BoltzTraP2, band interpolation and Boltzmann transport (8 atoms, 10 bands, 321 irreducible k-points): 17 s on 4 vCPUs (AMD EPYC).", "BoltzTraP2, band interpolation and search for valleys (8 atoms, 10 bands, 321 irreducible k-points): 15 s on 4 vCPUs (AMD EPYC).", "Together these used 27 vCPU-minutes."]}}